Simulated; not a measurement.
{"series": "surface segregation, as the face changes (dopant: Cd; its sublattice: cation sites; crystal: InP; cover: none)", "what_changes": "the face", "about": "These values are gathered from the members' own records, and the series may have further members that aren't given here. A pair of members is compared in the methods that have both. The methods disagree on it if two put it in opposite orders, each by more than any stated margin, and it's otherwise too close to tell if one is within that margin. Signs are counted likewise. A percentage is null where the mean size is within the margin. Agreement between methods doesn't show that they're right.", "quantities": [{"quantity": "the segregation energy from a deep layer to the lowest site in the outermost layer of the atoms that it replaces, with any cover left in place, in eV", "methods_and_checks": ["Plane-wave PAW DFT on slabs in the DFT code, with no zero-point terms. The structures were relaxed with r²SCAN+rVV10, and any other method is a single point on those. This sort of step missed our check against measurements. Against 6 measured segregation enthalpies on Si(001) and Ge(001), r²SCAN+rVV10 was off by 0.29 eV on average (53% of their mean size), and too low in 4. On the same structures the error was 0.30 eV (53%) in HSE06-D3(BJ), 0.26 eV (47%) in rev-vdW-DF2, 0.28 eV (51%) in RPBE. Of 9 differences over 0.3 eV between those cases, r²SCAN+rVV10 had the right sign in 8, and was off by 0.39 eV (72%) on average. The references are all one laboratory's, from growth that may not have reached equilibrium, and no compound was checked. RPBE has no dispersion term, so can put a state that dispersion binds, as it does a large adsorbed molecule, far too high. The methods' agreement is therefore also counted without it. "], "members": [{"member": "(001)-2×4 with mixed dimers", "r²SCAN+rVV10": -0.4, "HSE06-D3(BJ)": -0.42, "rev-vdW-DF2": -0.43, "RPBE": -0.5}, {"member": "(110)", "note": "The program warned of one of its states in HSE06-D3(BJ).", "r²SCAN+rVV10": -0.34, "HSE06-D3(BJ)": -0.57, "rev-vdW-DF2": -0.14, "RPBE": -0.18}], "agreement": {"margin": 0.03, "all methods but RPBE": {"on_each_member's_sign": {"agree": 2, "disagree": 0}, "on_each_pair's_order": {"agree": 0, "disagree": 1}}, "all methods": {"on_each_member's_sign": {"agree": 2, "disagree": 0}, "on_each_pair's_order": {"agree": 0, "disagree": 1}}, "HSE06-D3(BJ) against r²SCAN+rVV10": {"on_each_member's_sign": {"agree": 2, "disagree": 0}, "on_each_pair's_order": {"agree": 0, "disagree": 1}, "mean_difference": -0.125, "mean_absolute_difference_as_percent_of_the_mean_size": 33.8, "mean_absolute_difference_in_changes_between_members_as_percent_of_their_mean_size": 350.0}, "rev-vdW-DF2 against r²SCAN+rVV10": {"on_each_member's_sign": {"agree": 2, "disagree": 0}, "on_each_pair's_order": {"agree": 1, "disagree": 0}, "mean_difference": 0.085, "mean_absolute_difference_as_percent_of_the_mean_size": 31.1, "mean_absolute_difference_in_changes_between_members_as_percent_of_their_mean_size": 383.3}, "RPBE against r²SCAN+rVV10": {"on_each_member's_sign": {"agree": 2, "disagree": 0}, "on_each_pair's_order": {"agree": 1, "disagree": 0}, "mean_difference": 0.03, "mean_absolute_difference_as_percent_of_the_mean_size": 35.1, "mean_absolute_difference_in_changes_between_members_as_percent_of_their_mean_size": 433.3}}}, {"quantity": "the segregation energy from a deep layer to the lowest site in the second outermost layer of the atoms that it replaces, with any cover left in place, in eV", "methods_and_checks": ["Plane-wave PAW DFT on slabs in the DFT code, with no zero-point terms. The structures were relaxed with r²SCAN+rVV10, and any other method is a single point on those. This sort of step missed our check against measurements. Against 6 measured segregation enthalpies on Si(001) and Ge(001), r²SCAN+rVV10 was off by 0.29 eV on average (53% of their mean size), and too low in 4. On the same structures the error was 0.30 eV (53%) in HSE06-D3(BJ), 0.26 eV (47%) in rev-vdW-DF2, 0.28 eV (51%) in RPBE. Of 9 differences over 0.3 eV between those cases, r²SCAN+rVV10 had the right sign in 8, and was off by 0.39 eV (72%) on average. The references are all one laboratory's, from growth that may not have reached equilibrium, and no compound was checked. RPBE has no dispersion term, so can put a state that dispersion binds, as it does a large adsorbed molecule, far too high. The methods' agreement is therefore also counted without it. "], "members": [{"member": "(001)-2×4 with mixed dimers", "r²SCAN+rVV10": -0.54, "HSE06-D3(BJ)": -0.57, "rev-vdW-DF2": -0.52, "RPBE": -0.56}, {"member": "(110)", "note": "The program warned of one of its states in HSE06-D3(BJ).", "r²SCAN+rVV10": -0.01, "HSE06-D3(BJ)": -0.04, "rev-vdW-DF2": 0.01, "RPBE": 0.01}], "agreement": {"margin": 0.03, "all methods but RPBE": {"on_each_member's_sign": {"agree": 1, "disagree": 0, "too_close_to_tell": 1}, "on_each_pair's_order": {"agree": 1, "disagree": 0}}, "all methods": {"on_each_member's_sign": {"agree": 1, "disagree": 0, "too_close_to_tell": 1}, "on_each_pair's_order": {"agree": 1, "disagree": 0}}, "HSE06-D3(BJ) against r²SCAN+rVV10": {"on_each_member's_sign": {"agree": 1, "disagree": 0, "too_close_to_tell": 1}, "on_each_pair's_order": {"agree": 1, "disagree": 0}, "mean_difference": -0.03, "mean_absolute_difference_as_percent_of_the_mean_size": 10.9, "mean_absolute_difference_in_changes_between_members_as_percent_of_their_mean_size": 0.0}, "rev-vdW-DF2 against r²SCAN+rVV10": {"on_each_member's_sign": {"agree": 1, "disagree": 0, "too_close_to_tell": 1}, "on_each_pair's_order": {"agree": 1, "disagree": 0}, "mean_difference": 0.02, "mean_absolute_difference_as_percent_of_the_mean_size": 7.3, "mean_absolute_difference_in_changes_between_members_as_percent_of_their_mean_size": 0.0}, "RPBE against r²SCAN+rVV10": {"on_each_member's_sign": {"agree": 1, "disagree": 0, "too_close_to_tell": 1}, "on_each_pair's_order": {"agree": 1, "disagree": 0}, "mean_difference": 0.0, "mean_absolute_difference_as_percent_of_the_mean_size": 7.3, "mean_absolute_difference_in_changes_between_members_as_percent_of_their_mean_size": 7.5}}}]}